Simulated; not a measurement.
{"formula": "Be2SiO4", "space_group": "R-3", "property": "the cohesive energy", "method": {"name": "diffusion Monte Carlo on cohesion, starting from the crystal as relaxed in r²SCAN", "program": "QMCPACK 4.4.0; Quantum ESPRESSO 7.5", "as_run": ["QMCPACK calculated the energy by diffusion Monte Carlo, with the nodes of LDA's orbitals, for the structure that r²SCAN relaxed, and moved no atom."], "by_quantity": ["cohesive energy: diffusion Monte Carlo"], "in_general": "Fixed-node diffusion Monte Carlo on LDA's orbitals with ccECP pseudopotentials, extrapolated from two supercells and two time steps, without vibrations or spin–orbit coupling. In our tests this set-up missed twelve simple crystals' measurements without zero-point energy (Goldzak et al., 2022) by 0.05 eV per atom on average and 0.12 at most. r²SCAN's average was 0.06. This set-up missed some compounds of Ti or later groups' metals by up to 0.8. Quantum ESPRESSO gives the crystal's orbitals and size corrections, and QMCPACK its energy. The free atoms are QMCPACK's on PySCF's orbitals, or PySCF's alone for H, Li, Be, Na and Mg. Our own scripts extrapolate the energies.", "caveats": ["The error is that of the walks' statistics and of the extrapolation from two supercells to an endless crystal, with an allowance for the fixed nodes and the pseudopotentials. That allowance, 0.06 eV per atom, mostly cancels between two forms of one formula. But a run scatters by about 0.02, or about its statistical error where that is larger, and such scatter doesn't cancel."]}, "notes": ["QMCPACK calculated the energy by diffusion Monte Carlo, with the nodes of LDA's orbitals, for the structure that r²SCAN relaxed, and moved no atom.", "The error is that of the walks' statistics and of the extrapolation from two supercells to an endless crystal, with an allowance for the fixed nodes and the pseudopotentials. That allowance, 0.06 eV per atom, mostly cancels between two forms of one formula. But a run scatters by about 0.02, or about its statistical error where that is larger, and such scatter doesn't cancel. The statistical error is a chosen aim, which longer walks would lower."], "structure": {"cell": {"a": 12.465, "c": 8.241}, "sites": [["Be", "18f", 0.0156, 0.21, 0.4156], ["Be", "18f", 0.0174, 0.2117, 0.0844], ["Si", "18f", 0.0159, 0.2115, 0.7499], ["O", "18f", 0, 0.6671, 0.5834], ["O", "18f", 0.0868, 0.2089, 0.5847], ["O", "18f", 0.0881, 0.2095, 0.2498], ["O", "18f", 0.0877, 0.2098, 0.9152]], "relaxed_in": "r²SCAN", "starting_structure": "a measured one from the Crystallography Open Database"}, "values": {"cohesive_energy_by_diffusion_Monte_Carlo_in_eV_per_atom": 6.29, "correction_by_diffusion_Monte_Carlo_to_the_cohesive_energy_in_eV_per_atom": -0.1}, "notes_on_the_results": {"notes": ["Cohesive energy by diffusion Monte Carlo: 6.29 ± 0.07 eV per atom, from free atoms with the same pseudopotentials, without zero-point motion.", "r²SCAN itself gives 6.39 eV per atom, so the correction by diffusion Monte Carlo is −0.10 ± 0.07.", "The walks were in supercells of 42 and 126 atoms at a time step of 0.025 Ha⁻¹, and in the smaller at 0.05 too. Their cohesive energies were first corrected in LDA, by −0.004 and +0.000 eV per atom for their k-points, and by −0.178 and −0.059 for their size, after Kwee, Zhang and Krakauer (2008). The extrapolation to an endless crystal then changes the larger's by +0.020, and that to no time step by −0.074. The walks' statistics alone give an error of 0.018."], "on_the_method": {"uncertainty_of_the_calculation": {"cohesive energy": "0.07 eV per atom"}}}, "run_times": {"this_calculation": ["Quantum ESPRESSO, LDA ground states without and with the KZK finite-size correction (42 atoms, 4×4×4 k-mesh, 420 Ry cutoff): 9.1 min on 32 vCPUs (AMD EPYC)."]}}